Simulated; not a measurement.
{"formula": "CaAgP", "space_group": "F-43m", "property": "spin–orbit splittings at the band edges", "method": {"name": "r²SCAN with spin–orbit coupling", "program": "dft", "known_error": "In our tests on 11 semiconductors with no atom heavier than tellurium, r²SCAN's split-off energies were typically 5% under the measured ones (in Carrier and Wei, arXiv:cond-mat/0403409), while its gaps are usually too narrow, and its spin splittings have had only one test against measurement (Sakano et al., arXiv:1205.3005)."}, "notes": ["The bands, and so the gap, were made self-consistent with spin–orbit coupling, with no atom moved."], "structure": {"cell": {"a": 6.447}, "sites": [["Ca", "4a", 0, 0, 0], ["Ag", "4b", 0.5, 0.5, 0.5], ["P", "4c", 0.25, 0.25, 0.25]], "relaxed_in": "r²SCAN", "starting_structure": "a calculated one from the Alexandria database"}, "values": {"r²SCAN_gap_without_the_coupling_eV": 0.96, "r²SCAN_gap_with_the_coupling_eV": 0.91, "valence_top_at": "Γ", "conduction_bottom_at": "Γ", "valence_split_off_energy_eV": 0.06, "valence_spin_splitting_meV": 0, "valence_spin_splitting_coefficient_α_eV_Å": "under 0.05", "conduction_spin_splitting_meV": 0, "conduction_spin_splitting_coefficient_α_eV_Å": "under 0.05"}, "ground_state": {"method": "r²SCAN", "program": "dft", "energy_above_hull_meV_per_atom": 98, "magnetic_order": "none"}, "notes_on_the_results": {"notes": ["Without the coupling, the valence edge at Γ is a threefold level. With it, the edge there is twofold, counting spins, and a fourfold level lies 60 meV lower, which is the split-off energy. The coupling has the reverse of its sign in p orbitals, so papers often give this energy a minus sign.", "Without the coupling, the conduction edge isn't a threefold level that lies clear of the other bands, so it gets no split-off energy.", "Spins at the valence edge: the band's two branches lie within 1 meV of each other. Near Γ they have no splitting that is linear in k, or one with a coefficient under 0.05 eV Å.", "Spins at the conduction edge: the band's two branches lie within 1 meV of each other. Near Γ they have no splitting that is linear in k, or one with a coefficient under 0.05 eV Å.", "The remaining notes are on the crystal's structure and ground state.", "The crystal lies 98 meV per atom above another structure of this formula, a measured one (COD 7209300) in space group P-62m.", "At its size, the gap in r²SCAN is typically 20 to 40% too narrow, by our tests, and can be under half the real one."]}, "run_times": {"this_property": ["r²SCAN+SOC single point with band energies (3 atoms, 6×6×6 k-mesh, with a search for the band edges over many further k-points): 11 s on 4 vCPUs (Intel Xeon)."]}}